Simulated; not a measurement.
{"formula": "AgBi2InSe5", "space_group": "Cmc2_1", "property": "spin–orbit splittings at the band edges", "method": {"name": "r²SCAN with spin–orbit coupling", "program": "dft", "known_error": "In our tests on 11 semiconductors with no atom heavier than tellurium, r²SCAN's split-off energies were typically 5% under the measured ones (in Carrier and Wei, arXiv:cond-mat/0403409), while its gaps are usually too narrow, and its spin splittings have had only one test against measurement (Sakano et al., arXiv:1205.3005)."}, "notes": ["The bands, and so the gap, were made self-consistent with spin–orbit coupling, with no atom moved.", "Coordinates of k are in the reciprocal axes of the conventional cell.", "The remaining notes are on the crystal's structure and ground state.", "The ground state's band edges weren't searched for again with spin–orbit coupling, so its gap with that may be too wide. The ground state's two gaps alone don't show whether spin–orbit coupling has inverted the bands.", "r²SCAN+rVV10 puts Cu's and Ag's filled d levels too high, so such a compound's gap is typically 0.6 to 1.1 eV too narrow, and can close.", "With spin–orbit coupling a gap in r²SCAN+rVV10 is usually too narrow, unless the bands are inverted, so it needn't be nearer the real one than the gap without."], "caution": "Some of these results are doubtful; see the notes after them.", "structure": {"cell": {"a": 4.071, "b": 18.286, "c": 13.137}, "sites": [["Ag", "4a", 0, 0.015, 0], ["Bi", "4a", 0, 0.3462, 0.2749], ["Bi", "4a", 0, 0.4066, 0.7305], ["In", "4a", 0, 0.2965, 0.9818], ["Se", "4a", 0, 0.0082, 0.6953], ["Se", "4a", 0, 0.1469, 0.9242], ["Se", "4a", 0, 0.2026, 0.3248], ["Se", "4a", 0, 0.2227, 0.6145], ["Se", "4a", 0, 0.4387, 0.9327]], "relaxed_in": "r²SCAN+rVV10", "starting_structure": "a calculated one from the Alexandria database"}, "values": {"r²SCAN_gap_without_the_coupling_eV": 0.94, "r²SCAN_gap_with_the_coupling_eV": 0.65, "valence_top_at": "Γ", "conduction_bottom_at": "near k = (0, 0.67, 0)", "valence_spin_splitting_meV": 0, "valence_spin_splitting_coefficient_α_eV_Å": "under 0.05", "conduction_spin_splitting_meV": 110, "conduction_spin_splitting_coefficient_α_eV_Å": 1.3}, "ground_state": {"method": "r²SCAN+rVV10", "program": "dft", "energy_above_hull_meV_per_atom": 56, "magnetic_order": "none"}, "notes_on_the_results": {"notes": ["In so narrow a gap the coupling may have inverted the bands, which this calculation doesn't check.", "Without the coupling, neither edge is a threefold level that lies clear of the other bands, so no split-off energy is given.", "Spins at the valence edge: the band's two branches lie within 1 meV of each other. Near Γ they have no splitting that is linear in k, or one with a coefficient under 0.05 eV Å. The fit gives about 0.044, which is too small to be resolved here.", "Spins at the conduction edge: the band's two branches lie 114 meV apart. The edge lies 0.115 Å⁻¹ from the zone-boundary point k = (0, 1, 0), where time reversal makes them meet, and 46 meV lower than the band there. Near that point they part by 2αk, with a linear coefficient α of 1.27 eV Å along [1 0 0], 0.63 along [0 1 0], and next to nothing at right angles to both. The edge's offset is partly in a direction with less splitting, and parts the levels only as 0.057 Å⁻¹ would at the largest α. The spins circle round the point at right angles to k, in Rashba's pattern. Their component along any one axis makes up at most 81% of their squared length, with each direction of k weighted by its splitting squared. Rashba's pattern makes up 89% of the spins' squared length, with the same weights."]}, "run_times": {"this_property": ["r²SCAN single point, 2 runs (18 atoms): 30 s (20 k-points) and 96 s (80 k-points) on 4 vCPUs (Intel Xeon).", "r²SCAN single point with band energies (18 atoms, 80 k-points, bands at 69 k-points): 64 s on 16 vCPUs (Intel Xeon).", "r²SCAN single point with band energies (18 atoms, 80 k-points, bands at 4 k-points): 89 s on 4 vCPUs (Intel Xeon).", "r²SCAN+SOC single point with band energies (18 atoms, 40 k-points, with a search for the band edges over many further k-points): 90 s on 16 vCPUs (AMD EPYC).", "Together these used 55 vCPU-minutes."]}}